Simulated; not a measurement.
{"step": "TaCl2* + H* → TaCl* + HCl*", "face": "ε-TaN(10-11)", "about": "Part of a network of reactions for the thermal atomic layer deposition of TaN on itself. The slab was cut from the crystal at rev-vdW-DF2's lattice (a = 5.210, c = 2.913 Å), and is 9.2 Å thick, with its lowest 58% of atoms held and N outermost. In rev-vdW-DF2 it had the lowest surface energy of 12 endings with the film's own formula, of 4 low-index faces that aren't polar, each in its smallest cell. In rev-vdW-DF2's tests of this slab with Cl, CO and an adatom, a finer k-mesh than the energies' moved an energy of adsorption by up to 0.02 eV (0.7%), a wider cell (where the site was the same) by 0.006 eV (0.3%), and more held layers by 0.03 eV (1.1%), where the percentages are of those energies' mean size. Vibrations are taken on a rigid slab, so by the reduced mass the stretch of a bond to one of its N, other than H's, can be a quarter or more too low. The film is taken to be this form of the crystal, though it may grow in another, or be amorphous.", "method": "Plane-wave PAW DFT in our DFT code. rev-vdW-DF2 made the structures and vibrations, from starts that learned potentials proposed, and r²SCAN+rVV10, optB88-vdW and RPBE are single points on those structures. optB88-vdW is close kin to rev-vdW-DF2, so their agreement shows little, and RPBE has no dispersion, so it binds large fragments too weakly. A star marks what is adsorbed. Each fragment is alone in its cell on a clean face, where a film that grows is crowded and rough. Energies are electronic, with no zero-point energy unless they say so. The slab is Ta48N48, with its lowest 56 atoms held, in a cell of 1.12 nm² by 25 Å, with a dipole correction. Its k-mesh is 2×2 shifted for structures and 3×3 shifted for energies, which are extrapolated from a Gaussian smearing of 0.2 eV. Each energy had a search for lower electronic states. rev-vdW-DF2's also tested for a magnet, and the other methods have spin only where it found one. Wavenumbers are with the slab held still, so by the reduced mass the stretch of a bond to one of its atoms is too low, by up to about half where that atom is much the lighter. Reactants and products are each at their lowest found, and apart, from runs that aren't among those timed here. Atoms count as bonded within 1.22 times the sum of their covalent radii plus 0.1 Å, and hollows of different stacking aren't told apart.", "search": "The learned potential PET-MAD began 36 scans and 80 guesses with the bonds half made, and refined the lowest. DFT tried 1 of the lowest paths, and a lower one may exist. Moves between sites and conformers are taken to be faster than the step. One calculator jumped between all these structures, which is the likely cause of any warning on its trajectory's energy.", "known_errors": ["Against 15 barriers of small molecules on Ru, Rh, Ir and NiAl, derived from measurements (three are those of functionals that match molecular beams, one of them RPBE), the mean absolute error was 0.41 eV (46% of the mean size) in rev-vdW-DF2, 0.50 (55%) in r²SCAN+rVV10, 0.35 (39%) in optB88-vdW and 0.16 (18%) in RPBE. On average rev-vdW-DF2 put the 7 from the gas 0.56 eV (77%) too low, the 5 splittings on the surface 0.29 eV (31%) too low and the 3 recombinations 0.28 eV (22%) too high. In rev-vdW-DF2, 29 differences between them of over 0.2 eV (0.87 on average) were 58% off, and 86% had the right sign. So rev-vdW-DF2 missed our pass mark (0.2 eV and 25%, with differences under 50% off and 85% right in sign). RPBE met it. Trends between faces are barely tested. No measured case had a halogen, a precursor or a large ligand, or was on Mo or a silicide.", "In all 26 whole reactions that were checked against tabulated enthalpies (of metal halides, carbonyls and RuO₄), all four methods put the way from the gaseous precursor to the film too far uphill, by a mean 1.6 to 1.9 eV a molecule (47% to 57% of the mean size). Their spread doesn't show this error, and how it's shared among the steps is unknown.", "A random 162 steps were searched again on PET-MAD alone, about three times as hard and from another seed. In rev-vdW-DF2 its top was over 0.1 eV lower (about 14% of a typical barrier) in 24, and that much higher in 11. Only 10 of the lower ones were converged saddles that lead to the products, and those were at most 0.5 eV lower.", "As a test of the program alone, VASP made r²SCAN+rVV10 single points on the same structures for 1099 steps of smaller fragments without spin. Its barriers differed from our DFT code's by a mean 0.004 eV (0.6% of their mean size), and by at most 0.03."], "outcome": "On the lowest proposed path DFT couldn't converge this step's saddle, so the barrier is only an estimate, which may be too high or too low. The top is no stationary point: DFT relaxed it with its reacting coordinates held where PET-MAD's path was highest, and with springs on any other bond within the adsorbate that was about to part. ", "in_rev-vdW-DF2": {"apart": {"TaCl2*": "Ta to 2 N and 4 Ta; Cl to 1 Ta", "H*": "H to 2 Ta", "TaCl*": "Ta to 2 N and 4 Ta"}, "at_the_top": {"bonds_to_the_slab_Å": {"Ta1–N(s)": [1.99, 2.07], "Ta1–Ta(s)": [2.83, 2.89, 3.12, 3.34]}, "own_bonds_Å": {"Ta1–Cl2": 2.3, "Cl3–H4": 1.29}, "bader_charge_e": 0.62, "bader_charges_e": {"Ta1": 1.29, "Cl2": -0.6, "Cl3": -0.31, "H4": 0.24}, "work_function_eV": {"clean": 4.28, "with_it": 4.93}, "d_band_centre_of_the_bonded_atoms_when_clean_eV": 0.95, "largest_move_of_a_slab_atom_Å": 0.2, "wavenumbers_cm-1": "380i 215i 4i 35 40 48 73 100 155 162 372 2719"}}, "notes": ["HCl* has no energy, as it relaxed to Cl* + H*."], "doubts": ["Some of these results are doubtful; see the notes after them."], "notes_on_the_results": {"doubts": ["No minimum was found for HCl on this face, so the barrier leaves out the products. With HCl as a gas they lie 3.18 eV above the reactants in rev-vdW-DF2, and 0.23 eV above this top, so freeing it takes at least that much more."]}, "run_times": ["a search for a fragment's poses with the learned potential PET-MAD (99 atoms): 468 s on 16 vCPUs (AMD EPYC).", "a search for a step's saddles with the learned potential PET-MAD (100 atoms): 1,779 s on 16 vCPUs (Intel Xeon).", "rev-vdW-DF2 search for a saddle and its ends in our DFT code, with the learned potential PET-MAD choosing the steps (100 atoms): 761 s on 16 vCPUs (AMD EPYC).", "rev-vdW-DF2 relaxation of a slab in our DFT code (96 atoms): 72 s on 16 vCPUs (AMD EPYC).", "rev-vdW-DF2 single point on a slab in our DFT code, with a search for lower electronic states, 3 runs (96 to 100 atoms): 51 to 1,258 s each on 16 vCPUs (Intel Xeon).", "r²SCAN+rVV10 single point on a slab in our DFT code, with a search for lower electronic states, 2 runs (96 to 100 atoms): 279 to 514 s each on 16 vCPUs (AMD EPYC, Intel Xeon).", "optB88-vdW single point on a slab in our DFT code, with a search for lower electronic states, 2 runs (96 to 100 atoms): 78 to 88 s each on 16 vCPUs (AMD EPYC).", "RPBE single point on a slab in our DFT code, with a search for lower electronic states, 2 runs (96 to 100 atoms): 134 to 153 s each on 16 vCPUs (Intel Xeon).", "rev-vdW-DF2 force constants of an adsorbate by finite differences in our DFT code (100 atoms): 634 s on 16 vCPUs (AMD EPYC)."]}